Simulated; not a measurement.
{"formula": "NaLiNpF6", "space_group": "P-31c", "property": "refractive index and optical absorption", "method": {"name": "r²SCAN by independent particles, moved to HSE06's gap, without excitons, local fields, phonons or spin–orbit coupling", "program": "dft", "known_error": "We have no test on magnets, and in our tests on 54 other crystals with direct gaps over 1.2 eV, it missed the refractive index measured below the gap by 3% on average."}, "notes": ["Spin–orbit coupling, which is left out, splits a partly filled f shell, and may change the gap and this spectrum markedly.", "The onsets share the error of HSE06's gap. We have no test on such magnets, and in our tests on four magnetic dioxides of actinides HSE06 missed the measured gap by 0.3 eV on average.", "The remaining notes are on the crystal's structure and ground state.", "A partly filled 5f shell has several states in r²SCAN, and a calculation can end in one that is up to 0.1 eV per atom above the lowest, with another gap and another ranking of the magnetic orders.", "The ground state's moments on neptunium are the spins alone, without the orbital moments that spin–orbit coupling brings. The real moments on neptunium, and their order, may be quite different, or they may vanish.", "r²SCAN puts the filled 5f levels of neptunium too high and the empty ones too low, so the real gap may be much wider than r²SCAN's, as it was by 1.5 to 2 eV in our tests of three dioxides.", "r²SCAN can choose the wrong magnetic order, or give one to a crystal that really has none."], "caution": "Some of these results are doubtful; see the notes after them.", "structure": {"cell": {"a": 5.501, "c": 9.553}, "sites": [["Na", "2b", 0, 0, 0], ["Li", "2c", "1/3", "2/3", 0.25], ["Np", "2d", "2/3", "1/3", 0.25], ["F", "12i", 0.0186, 0.3586, 0.134]], "relaxed_in": "r²SCAN", "starting_structure": "a calculated one from the Alexandria database"}, "values": {"refractive_index_at_long_wavelengths": 1.48, "electronic_permittivity": 2.19, "refractive_index_at_589_nm": 1.49, "refractive_index_at_589_nm_by_polarisation": {"across c": 1.5, "along c": 1.46}, "birefringence_at_long_wavelengths": 0.042, "birefringence_at_589_nm": 0.044, "abbe_number": 75, "onset_of_direct_absorption_at_1_per_μm_eV": 4.36, "onset_above_band_gap_eV": 0.16, "onset_of_direct_absorption_at_10_per_μm_eV": 7.96, "direct_absorption_at_589_nm_per_μm": 0, "efficiency_of_an_ideal_solar_cell_0.5_μm_thick_by_direct_absorption_percent": 0.0}, "ground_state": {"method": "r²SCAN", "program": "dft", "energy_above_hull_meV_per_atom": 65, "magnetic_order": "antiferromagnetic"}, "notes_on_the_results": {"notes": ["Every transition is moved up by 2.19 eV, which makes the least direct gap 4.21 eV, as in HSE06. That is also its band gap, to within 0.02 eV.", "The transition across r²SCAN's least direct gap, at L, is forbidden or nearly so: its Kane energy 2|p|²/m is under 0.01 eV. No transition at that point up to 3.0 eV higher has a mean Kane energy of 1 eV.", "Some polarisation reaches 1 per μm at 4.34 eV, but from 4.40 to 7.51 eV none does, and only at 7.55 eV do they all. By axis, it is first reached at 4.34 eV across c and 7.52 eV along c. In between, the strongest absorption falls back to 0.00 per μm, at 5.02 eV.", "Up to 11 eV, the mean ε₂, smoothed by 0.1 eV, has peaks of 2.0 at 8.6 eV and 1.9 at 9.8 eV.", "The shift exceeds the gap that it corrects, so the strength of the absorption near the edge is uncertain. Where that absorption is strong, the index is uncertain too, even at long wavelengths. In a magnet one shift for all transitions is crude, and those within an ion's own shell, which colour many such crystals, are missing. With Np, spin–orbit coupling could lower the edge by anything from almost nothing to about 1.2 eV, and no value from this spectrum is corrected for that. If p, d or f levels of Np form a band edge, spin–orbit coupling mixes them, which can brighten a weak or forbidden transition, though not one that parity forbids, and can shrink the spread between polarisations. r²SCAN misplaces the f levels of Np, so the transitions from or to them are unreliable.", "A weaker band lies below the main absorption, and the onset at 1 per μm may be either's."]}, "run_times": {"this_property": ["HSE06 single point with band energies, 2 runs (18 atoms, 48 k-points, bands at 3 k-points, spin-polarised): 2.5 to 3.0 min each on 16 vCPUs (Intel Xeon).", "PBEsol+U single point, 6 runs (18 atoms, 12 k-points, spin-polarised): 8 s to 3.8 min each on 4 vCPUs (Intel Xeon), summing to 10 min.", "PBEsol+U search for the lowest filling of the orbitals (18 atoms, 12 k-points, spin-polarised, light settings): 3.3 min on 4 vCPUs (Intel Xeon).", "r²SCAN single point with independent-particle optics, 2 runs (18 atoms, 486 k-points, spin-polarised): 65 s (1 k-point for the optics, 50 empty bands) and 13 min (78 empty bands, k·p interpolation between the k-points) on 16 vCPUs.", "Together these used 6.2 vCPU-hours."]}}